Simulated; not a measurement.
{"formula": "AgCu2TaS4", "space_group": "P-42m", "property": "band gap", "method": {"name": "HSE06, without phonons or spin–orbit coupling, but for the values that name the coupling", "program": "dft", "known_error": "In our tests on nine compounds of Cu with an early transition metal, HSE06 was usually too wide, by 0.3 eV on average, and in two such oxides of Ag it was within 0.25."}, "notes": ["The change that spin–orbit coupling makes to the gap is from HSE06 made self-consistent with it."], "values": {"band_gap_eV": 2.78, "gap_type": "indirect", "valence_top_at": "A", "conduction_bottom_at": "Z", "least_direct_gap_eV": 3.36, "least_direct_gap_at": "A", "band_gap_with_spin_orbit_eV": 2.75, "least_direct_gap_with_spin_orbit_eV": 3.32}, "structure": {"cell": {"a": 5.536, "c": 5.982}, "sites": [["Ag", "1a", 0, 0, 0], ["Cu", "2f", 0.5, 0, 0.5], ["Ta", "1c", 0, 0, 0.5], ["S", "4n", 0.2467, 0.2467, 0.287]], "relaxed_in": "r²SCAN", "starting_structure": "a calculated one, made by putting other elements into a structure from the Materials Project or the Crystallography Open Database and relaxing it with the learned potential PET-OMat"}, "ground_state": {"method": "r²SCAN", "program": "dft", "energy_above_hull_meV_per_atom": 0, "band_gap_eV": 2.01, "band_gap_with_spin_orbit_eV": 1.97, "magnetic_order": "none"}, "run_times": {"this_property": ["HSE06 single point with band energies, 2 runs (8 atoms): 15 s (54 k-points, bands at 7 k-points) and 15 s (3×3×3 k-mesh, bands at 2 k-points) on 16 vCPUs (AMD EPYC).", "HSE06+SOC single point with band energies (8 atoms, 3×3×3 k-mesh, bands at 2 k-points): 56 s on 16 vCPUs (AMD EPYC).", "Together these used 23 vCPU-minutes."]}}